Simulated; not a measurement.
{"formula": "MnS", "space_group": "F-43m", "property": "relaxed structure and ground state", "method": {"name": "r²SCAN", "program": "dft", "in_general": "The crystal is relaxed with density functional theory in a plane-wave PAW code, using r²SCAN, a meta-GGA functional, with spin. DFT starts from a learned potential's guess (PET-MAD or PET-OMat) where that lies near the starting structure, and from the starting structure too where the guess goes far. A few collinear magnetic orders are tried wherever a moment survives, and the relaxation keeps the starting symmetry unless such an order lowers it. All this is at 0 K, for perfectly ordered crystals, without zero-point energy, spin–orbit coupling, a Hubbard U or long-range dispersion forces."}, "structure": {"cell": {"a": 5.541}, "sites": [["Mn", "4a", 0, 0, 0], ["S", "4c", 0.25, 0.25, 0.25]], "relaxed_in": "r²SCAN", "starting_structure": "a measured one from the Crystallography Open Database", "before_relaxation": {"space_group": "F-43m", "cell": {"a": 5.6}, "sites": [["Mn", "4a", 0, 0, 0], ["S", "4c", 0.25, 0.25, 0.25]]}}, "values": {"volume_Å3_per_atom": 21.27, "density_g_per_cm3": 3.4, "formation_energy_eV_per_atom": -1.12, "cohesive_energy_eV_per_atom": 4.21, "band_gap_eV": 2.08, "least_direct_gap_eV": 2.17, "magnetic_order": "antiferromagnetic", "net_spin_moment_μB_per_formula_unit": 0.0, "largest_atomic_spin_moment_μB": 4.12}, "measured": ["Measured at an unlisted temperature: a = 5.600 Å (Wyckoff, Crystal Structures, volume 1, 1963; COD 9008854). The relaxed volume is 3.1% smaller."], "notes_on_the_results": {"notes": ["Relaxed MnS: space group F-43m, 2 atoms in the primitive cell, 21.27 Å³ per atom, 3.40 g/cm³", "Neighbours: Mn has 4 S at 2.40 Å [MnS₄ tetrahedron]. S has 4 Mn at 2.40 Å. The shortest Mn–Mn distance is 3.92 Å.", "Formation energy: −1.120 eV per atom, from antiferromagnetic δ-Mn (space group Im-3m, lower in r²SCAN than its usual form) and orthorhombic S₈ (space group Fddd).", "Magnetism: antiferromagnetic, with no net moment. Spins are opposed in 2/3 of the Mn–Mn pairs at 3.92 Å and in 1/3 at 5.54 Å. The moments within atomic spheres, whose radii are about 0.4 of each atom's shortest bond and so grow with it, are Mn ±4.12 μB.", "This is the lowest state found from four collinear starts. On the structure relaxed from parallel spins, rougher runs with fewer k-points give the states these energies in meV per Mn, by the share of Mn–Mn pairs that are opposed: this order (2/3 at 3.99 Å and 1/3 at 5.65 Å), −171; 2/3 at 3.99 Å and none at 5.65 Å, −167; half at 3.99 Å and all at 5.65 Å, −128; parallel, 0. With each relaxed and with the full k-points, this state lies 195 meV per Mn below parallel spins.", "This order strains the crystal by up to 0.5%, which is averaged out in the structure above.", "Band gap (r²SCAN): 2.08 eV, indirect. The least direct gap is 2.17 eV. That is in the zone of the magnetic cell, which is 4 times as large as the crystal's primitive cell and folds its bands."]}, "run_times": {"this_calculation": ["r²SCAN single point, 13 runs (spin-polarised): from 2 s (2 atoms, 6×6×6 k-mesh) to 43 s (8 atoms, 256 k-points) on 4 vCPUs (Intel Xeon), summing to 2.0 min.", "r²SCAN relaxation, 3 runs (spin-polarised): from 11 s (2 atoms, 432 k-points, 4 steps) to 51 s (8 atoms, 75 k-points, 5 steps) on 4 vCPUs (Intel Xeon), summing to 80 s.", "r²SCAN single point with band energies (8 atoms, 256 k-points, bands at 62 k-points, spin-polarised): 33 s on 16 vCPUs (Intel Xeon).", "r²SCAN single point with band energies (8 atoms, 256 k-points, bands at 11 k-points, spin-polarised): 30 s on 4 vCPUs (Intel Xeon).", "Together these used 24 vCPU-minutes."]}}